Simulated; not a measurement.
{"formula": "VMnIrGa", "space_group": "I-4m2", "property": "Bader charges", "method": {"name": "r²SCAN, with Bader's analysis of the density", "program": "our DFT code", "known_error": "In our tests on over 100 crystals, our DFT code's and VASP's mean charges of an element differed by 0.01 e in the median, and by about 0.3 e at most, in perchlorates, where our DFT code's match a calculation with all the electrons."}, "notes": ["A Bader charge is not an oxidation state: in a salt it's usually smaller, and in an alloy it also counts how the atoms share the space.", "Our own script averages the atoms' charges, and gives any maximum of the density on a bond between two like atoms of a non-metal or metalloid to those atoms.", "Electrons between the atoms, as in an electride, count as an atom's unless the density has a maximum there.", "The values leave out spin–orbit coupling.", "The remaining notes are on the crystal's structure and ground state.", "r²SCAN can give a metal moments that are too large, or that the real one lacks, and can choose the wrong order."], "structure": {"cell": {"a": 3.843, "c": 7.437}, "sites": [["V", "2a", 0, 0, 0], ["Mn", "2c", 0, 0.5, 0.25], ["Ir", "2d", 0, 0.5, 0.75], ["Ga", "2b", 0, 0, 0.5]], "relaxed_in": "r²SCAN", "starting_structure": "a calculated one from the Open Quantum Materials Database"}, "values": {"mean_charges_e": {"V": 1.04, "Mn": 0.42, "Ir": -1.55, "Ga": 0.09}, "mean_basin_volumes_Å3": {"V": 10.1, "Mn": 11.4, "Ir": 20.5, "Ga": 12.9}}, "ground_state": {"method": "r²SCAN", "program": "our DFT code", "energy_above_hull_meV_per_atom": 40, "magnetic_order": "ferrimagnetic"}, "notes_on_the_results": {"notes": ["The remaining notes are on the crystal's structure and ground state.", "The crystal's relaxation began in space group F-43m with 4 atoms in the primitive cell, and didn't keep that symmetry."]}, "run_times": {"this_property": ["Our DFT code, r²SCAN single point with Bader charges (8 atoms, 2,048 k-points, spin-polarised): 90 s on 16 vCPUs (AMD EPYC)."]}}